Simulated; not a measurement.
{"formula": "GeSi", "crystal": "ordered SiGe", "space_group": "F-43m", "property": "how much a point defect lowers the lattice thermal conductivity", "of": {"defect": "H on Ge's site", "site": "4a (0, 0, 0)", "charge": -1, "unpaired_electrons": 0, "masses_amu": {"H": 1.0, "Ge": 72.6}, "1e20_per_cm3_as_percent_of_the_atoms": 0.21}, "method": {"programs": "VASP 6.6.1, with our own scripts for the relaxations and force constants", "steps": ["The defect's spin and starting structure were taken from a separate search of ours in VASP, among several structures. By that search's energies in r²SCAN, set against HSE06's band edges, this is its stable charge for Fermi levels from 0.46 to 0.91 eV above the valence-band top, in a gap of 1.09 eV.", "The aim was to relax it in r²SCAN in supercells of 64 and 216 sites, and in HSE06 and PBEsol in 64, in a uniform background charge, and to take its force constants from moving the nearby atoms by ±0.02 Å, for its scattering of phonons. The runs have a cutoff of 420 eV and one k-point, away from Γ, but for r²SCAN's relaxation in the small supercell, which has 4 symmetric ones."], "sites_in_the_supercells": {"small": 64, "large": 216}}, "no_result": "Relaxed in r²SCAN, in the small supercell with 4 symmetric k-points, its highest filled level reaches the lowest empty one of that spin. Its vibrations would then mix those levels, which force constants don't describe.", "structure": {"host": {"cell_in_Å": {"r²SCAN": {"a": 5.553}, "HSE06": {"a": 5.546}, "PBEsol": {"a": 5.56}}, "sites_in_r²SCAN": [["Ge", "4a", 0.0, 0.0, 0.0], ["Si", "4c", 0.25, 0.25, 0.25]], "starting_structure": "a calculated one from the Materials Project"}}, "notes": ["VASP prints its BRMIX warning once in a charged cell's first, rough run, since that starts from neutral atoms' density. That one is harmless."], "run_times": ["r²SCAN relaxation in VASP (64 atoms): 825 s on 32 vCPUs (AMD EPYC)."]}